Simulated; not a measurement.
{"formula": "KHS2O7", "space_group": "P2_1/c", "property": "infrared spectrum", "method": {"name": "r²SCAN, from the harmonic vibrations at Γ and the Born charges", "program": "dft", "known_error": "In our tests of r²SCAN on 200 measured infrared and Raman lines of 41 crystals, half of the frequencies were within 1.6% and nine in ten within 7%, soft ones worst, but no intensity was compared with a measurement."}, "notes": ["By symmetry, the optical modes are 33Ag + 33Bg, seen in Raman spectra alone; and 32Au + 31Bu, seen in infrared spectra alone.", "Only a few kinds of bond are examined in naming a mode's motion, so it may also stretch others.", "The lines are at their harmonic, transverse frequencies. Stability away from Γ wasn't calculated. Intensities are areas, averaged over directions and for a mole of the formula as it's written. A relative one has the largest as 100, and is null where symmetry forbids the line. Brackets give the direction of the field that is absorbed. Only the main shares of the kinetic energy are given.", "The remaining notes are on the crystal's structure and ground state.", "The gap in r²SCAN is typically 20 to 30% too narrow, by our tests."], "caution": "Some of these results are doubtful; see the notes after them.", "structure": {"cell": {"a": 7.229, "b": 10.523, "c": 8.332, "beta": 107.99}, "sites": [["K", "4e", 0.158, 0.2041, 0.0375], ["H", "4e", 0.3971, 0.554, 0.2144], ["S", "4e", 0.1716, 0.5571, 0.8868], ["S", "4e", 0.4076, 0.5986, 0.6696], ["O", "4e", 0.0083, 0.6286, 0.7845], ["O", "4e", 0.1789, 0.0753, 0.3466], ["O", "4e", 0.2286, 0.5989, 0.5349], ["O", "4e", 0.2211, 0.5871, 0.0652], ["O", "4e", 0.3685, 0.6226, 0.8453], ["O", "4e", 0.4415, 0.1868, 0.8276], ["O", "4e", 0.4831, 0.0394, 0.1834]], "relaxed_in": "r²SCAN", "starting_structure": "a calculated one from the Materials Project"}, "values": {"infrared_active_lines": 63, "strongest_line_cm-1": 2729, "its_intensity_km_per_mol": 3320, "total_intensity_km_per_mol": 8524, "highest_polar_longitudinal_frequency_cm-1": 2822, "lines": [{"frequency_cm-1": 39, "symmetry": "Au (∥ b)", "relative_intensity": 0, "raman_active": false, "kinetic_energy": "O 63%, S 32%", "motion": "shifts HS₂O₇ groups"}, {"frequency_cm-1": 51, "symmetry": "Au (∥ b)", "relative_intensity": 0, "raman_active": false, "kinetic_energy": "O 57%, S 33%", "motion": "shifts HS₂O₇ groups"}, {"frequency_cm-1": 52, "symmetry": "Ag", "relative_intensity": null, "raman_active": true, "kinetic_energy": "O 55%, K 28%, S 16%"}, {"frequency_cm-1": 59, "symmetry": "Bg", "relative_intensity": null, "raman_active": true, "kinetic_energy": "O 67%, S 26%"}, {"frequency_cm-1": 61, "symmetry": "Bu (⊥ b)", "relative_intensity": 0, "raman_active": false, "kinetic_energy": "O 67%, S 19%", "motion": "turns HS₂O₇ groups"}, {"frequency_cm-1": 64, "symmetry": "Ag", "relative_intensity": null, "raman_active": true, "kinetic_energy": "O 65%, S 29%", "motion": "shifts HS₂O₇ groups"}, {"frequency_cm-1": 69, "symmetry": "Bu (⊥ b)", "relative_intensity": 0, "raman_active": false, "kinetic_energy": "O 65%, K 18%, S 16%"}, {"frequency_cm-1": 70, "symmetry": "Bg", "relative_intensity": null, "raman_active": true, "kinetic_energy": "O 45%, K 41%"}, {"frequency_cm-1": 72, "symmetry": "Ag", "relative_intensity": null, "raman_active": true, "kinetic_energy": "O 60%, K 22%, S 18%"}, {"frequency_cm-1": 73, "symmetry": "Ag", "relative_intensity": null, "raman_active": true, "kinetic_energy": "O 57%, S 24%, K 19%", "motion": "shifts HS₂O₇ groups"}, {"frequency_cm-1": 77, "symmetry": "Bg", "relative_intensity": null, "raman_active": true, "kinetic_energy": "O 67%, S 25%", "motion": "turns HS₂O₇ groups"}, {"frequency_cm-1": 81, "symmetry": "Au (∥ b)", "relative_intensity": 0, "raman_active": false, "kinetic_energy": "O 61%, K 29%"}, {"frequency_cm-1": 82, "symmetry": "Bu (⊥ b)", "relative_intensity": 0, "raman_active": false, "kinetic_energy": "O 55%, S 27%, K 17%", "motion": "shifts HS₂O₇ groups"}, {"frequency_cm-1": 84, "symmetry": "Ag", "relative_intensity": null, "raman_active": true, "kinetic_energy": "O 64%, S 19%, K 17%", "motion": "turns HS₂O₇ groups"}, {"frequency_cm-1": 85, "symmetry": "Au (∥ b)", "relative_intensity": 0, "raman_active": false, "kinetic_energy": "O 68%, S 21%"}, {"frequency_cm-1": 85, "symmetry": "Bg", "relative_intensity": null, "raman_active": true, "kinetic_energy": "O 60%, S 32%", "motion": "shifts HS₂O₇ groups"}, {"frequency_cm-1": 87, "symmetry": "Bg", "relative_intensity": null, "raman_active": true, "kinetic_energy": "O 71%, S 24%", "motion": "shifts HS₂O₇ groups"}, {"frequency_cm-1": 88, "symmetry": "Au (∥ b)", "relative_intensity": 0, "raman_active": false, "kinetic_energy": "O 50%, K 42%"}, {"frequency_cm-1": 92, "symmetry": "Ag", "relative_intensity": null, "raman_active": true, "kinetic_energy": "O 54%, K 23%, S 22%"}, {"frequency_cm-1": 94, "symmetry": "Bg", "relative_intensity": null, "raman_active": true, "kinetic_energy": "O 74%", "motion": "turns HS₂O₇ groups"}, {"frequency_cm-1": 99, "symmetry": "Bu (⊥ b)", "relative_intensity": 1, "raman_active": false, "kinetic_energy": "K 62%, O 31%"}, {"frequency_cm-1": 102, "symmetry": "Au (∥ b)", "relative_intensity": 0, "raman_active": false, "kinetic_energy": "K 48%, O 46%"}, {"frequency_cm-1": 107, "symmetry": "Bg", "relative_intensity": null, "raman_active": true, "kinetic_energy": "K 53%, O 39%"}, {"frequency_cm-1": 107, "symmetry": "Ag", "relative_intensity": null, "raman_active": true, "kinetic_energy": "O 50%, K 44%"}, {"frequency_cm-1": 109, "symmetry": "Bu (⊥ b)", "relative_intensity": 0, "raman_active": false, "kinetic_energy": "O 59%, K 34%"}, {"frequency_cm-1": 114, "symmetry": "Ag", "relative_intensity": null, "raman_active": true, "kinetic_energy": "K 53%, O 32%"}, {"frequency_cm-1": 120, "symmetry": "Bu (⊥ b)", "relative_intensity": 0, "raman_active": false, "kinetic_energy": "O 60%, K 36%", "motion": "bends HS₂O₇ groups"}, {"frequency_cm-1": 124, "symmetry": "Bg", "relative_intensity": null, "raman_active": true, "kinetic_energy": "O 53%, K 43%"}, {"frequency_cm-1": 124, "symmetry": "Ag", "relative_intensity": null, "raman_active": true, "kinetic_energy": "K 49%, O 46%"}, {"frequency_cm-1": 134, "symmetry": "Au (∥ b)", "relative_intensity": 0, "raman_active": false, "kinetic_energy": "O 61%, K 36%"}, {"frequency_cm-1": 135, "symmetry": "Bu (⊥ b)", "relative_intensity": 1, "raman_active": false, "kinetic_energy": "K 58%, O 34%"}, {"frequency_cm-1": 140, "symmetry": "Bg", "relative_intensity": null, "raman_active": true, "kinetic_energy": "O 49%, K 49%"}, {"frequency_cm-1": 143, "symmetry": "Ag", "relative_intensity": null, "raman_active": true, "kinetic_energy": "O 66%, K 30%"}, {"frequency_cm-1": 143, "symmetry": "Au (∥ b)", "relative_intensity": 0, "raman_active": false, "kinetic_energy": "K 49%, O 49%"}, {"frequency_cm-1": 150, "symmetry": "Bg", "relative_intensity": null, "raman_active": true, "kinetic_energy": "K 60%, O 33%"}, {"frequency_cm-1": 151, "symmetry": "Bu (⊥ b)", "relative_intensity": 0, "raman_active": false, "kinetic_energy": "O 84%", "motion": "bends HS₂O₇ groups"}, {"frequency_cm-1": 158, "symmetry": "Au (∥ b)", "relative_intensity": 0, "raman_active": false, "kinetic_energy": "O 50%, K 48%"}, {"frequency_cm-1": 174, "symmetry": "Ag", "relative_intensity": null, "raman_active": true, "kinetic_energy": "O 87%", "motion": "bends HS₂O₇ groups"}, {"frequency_cm-1": 179, "symmetry": "Bu (⊥ b)", "relative_intensity": 0, "raman_active": false, "kinetic_energy": "O 84%", "motion": "bends HS₂O₇ groups"}, {"frequency_cm-1": 180, "symmetry": "Au (∥ b)", "relative_intensity": 0, "raman_active": false, "kinetic_energy": "O 85%", "motion": "bends HS₂O₇ groups"}, {"frequency_cm-1": 180, "symmetry": "Bg", "relative_intensity": null, "raman_active": true, "kinetic_energy": "O 74%", "motion": "bends HS₂O₇ groups"}, {"frequency_cm-1": 214, "symmetry": "Bg", "relative_intensity": null, "raman_active": true, "kinetic_energy": "O 88%", "motion": "bends HS₂O₇ groups"}, {"frequency_cm-1": 218, "symmetry": "Ag", "relative_intensity": null, "raman_active": true, "kinetic_energy": "O 83%", "motion": "bends HS₂O₇ groups"}, {"frequency_cm-1": 221, "symmetry": "Au (∥ b)", "relative_intensity": 0, "raman_active": false, "kinetic_energy": "O 83%", "motion": "turns HS₂O₇ groups"}, {"frequency_cm-1": 221, "symmetry": "Bu (⊥ b)", "relative_intensity": 2, "raman_active": false, "kinetic_energy": "O 80%", "motion": "turns HS₂O₇ groups"}, {"frequency_cm-1": 304, "symmetry": "Bg", "relative_intensity": null, "raman_active": true, "kinetic_energy": "O 86%", "motion": "bends HS₂O₇ groups"}, {"frequency_cm-1": 305, "symmetry": "Ag", "relative_intensity": null, "raman_active": true, "kinetic_energy": "O 86%", "motion": "bends HS₂O₇ groups"}, {"frequency_cm-1": 305, "symmetry": "Au (∥ b)", "relative_intensity": 0, "raman_active": false, "kinetic_energy": "O 87%", "motion": "bends HS₂O₇ groups"}, {"frequency_cm-1": 305, "symmetry": "Bu (⊥ b)", "relative_intensity": 0, "raman_active": false, "kinetic_energy": "O 87%", "motion": "bends HS₂O₇ groups"}, {"frequency_cm-1": 311, "symmetry": "Bg", "relative_intensity": null, "raman_active": true, "kinetic_energy": "O 88%", "motion": "bends HS₂O₇ groups"}, {"frequency_cm-1": 312, "symmetry": "Ag", "relative_intensity": null, "raman_active": true, "kinetic_energy": "O 89%", "motion": "bends HS₂O₇ groups"}, {"frequency_cm-1": 313, "symmetry": "Au (∥ b)", "relative_intensity": 0, "raman_active": false, "kinetic_energy": "O 83%, S 16%", "motion": "bends HS₂O₇ groups"}, {"frequency_cm-1": 314, "symmetry": "Bu (⊥ b)", "relative_intensity": 1, "raman_active": false, "kinetic_energy": "O 84%, S 16%", "motion": "bends HS₂O₇ groups"}, {"frequency_cm-1": 317, "symmetry": "Au (∥ b)", "relative_intensity": 0, "raman_active": false, "kinetic_energy": "O 89%", "motion": "bends HS₂O₇ groups"}, {"frequency_cm-1": 318, "symmetry": "Bu (⊥ b)", "relative_intensity": 0, "raman_active": false, "kinetic_energy": "O 88%", "motion": "bends HS₂O₇ groups"}, {"frequency_cm-1": 320, "symmetry": "Ag", "relative_intensity": null, "raman_active": true, "kinetic_energy": "O 86%", "motion": "bends HS₂O₇ groups"}, {"frequency_cm-1": 321, "symmetry": "Bg", "relative_intensity": null, "raman_active": true, "kinetic_energy": "O 86%", "motion": "bends HS₂O₇ groups"}, {"frequency_cm-1": 434, "symmetry": "Ag", "relative_intensity": null, "raman_active": true, "kinetic_energy": "O 97%", "motion": "bends HS₂O₇ groups"}, {"frequency_cm-1": 434, "symmetry": "Au (∥ b)", "relative_intensity": 0, "raman_active": false, "kinetic_energy": "O 96%", "motion": "bends HS₂O₇ groups"}, {"frequency_cm-1": 435, "symmetry": "Bg", "relative_intensity": null, "raman_active": true, "kinetic_energy": "O 98%", "motion": "bends HS₂O₇ groups"}, {"frequency_cm-1": 436, "symmetry": "Bu (⊥ b)", "relative_intensity": 0, "raman_active": false, "kinetic_energy": "O 97%", "motion": "bends HS₂O₇ groups"}, {"frequency_cm-1": 469, "symmetry": "Ag", "relative_intensity": null, "raman_active": true, "kinetic_energy": "O 82%", "motion": "bends HS₂O₇ groups"}, {"frequency_cm-1": 470, "symmetry": "Bg", "relative_intensity": null, "raman_active": true, "kinetic_energy": "O 82%", "motion": "bends HS₂O₇ groups"}, {"frequency_cm-1": 495, "symmetry": "Bu (⊥ b)", "relative_intensity": 1, "raman_active": false, "kinetic_energy": "O 84%", "motion": "bends HS₂O₇ groups"}, {"frequency_cm-1": 496, "symmetry": "Au (∥ b)", "relative_intensity": 0, "raman_active": false, "kinetic_energy": "O 86%", "motion": "bends HS₂O₇ groups"}, {"frequency_cm-1": 520, "symmetry": "Au (∥ b)", "relative_intensity": 0, "raman_active": false, "kinetic_energy": "O 53%, S 47%", "motion": "bends HS₂O₇ groups"}, {"frequency_cm-1": 521, "symmetry": "Bu (⊥ b)", "relative_intensity": 19, "raman_active": false, "kinetic_energy": "O 51%, S 49%", "motion": "bends HS₂O₇ groups"}, {"frequency_cm-1": 525, "symmetry": "Bg", "relative_intensity": null, "raman_active": true, "kinetic_energy": "O 74%, S 25%", "motion": "bends HS₂O₇ groups"}, {"frequency_cm-1": 526, "symmetry": "Ag", "relative_intensity": null, "raman_active": true, "kinetic_energy": "O 76%, S 23%", "motion": "bends HS₂O₇ groups"}, {"frequency_cm-1": 528, "symmetry": "Au (∥ b)", "relative_intensity": 0, "raman_active": false, "kinetic_energy": "O 78%, S 21%", "motion": "bends HS₂O₇ groups"}, {"frequency_cm-1": 530, "symmetry": "Bu (⊥ b)", "relative_intensity": 2, "raman_active": false, "kinetic_energy": "O 81%, S 19%", "motion": "bends HS₂O₇ groups"}, {"frequency_cm-1": 532, "symmetry": "Ag", "relative_intensity": null, "raman_active": true, "kinetic_energy": "O 73%, S 25%", "motion": "bends HS₂O₇ groups"}, {"frequency_cm-1": 535, "symmetry": "Bg", "relative_intensity": null, "raman_active": true, "kinetic_energy": "O 73%, S 26%", "motion": "bends HS₂O₇ groups"}, {"frequency_cm-1": 545, "symmetry": "Bu (⊥ b)", "relative_intensity": 2, "raman_active": false, "kinetic_energy": "O 81%, S 18%", "motion": "bends HS₂O₇ groups"}, {"frequency_cm-1": 545, "symmetry": "Au (∥ b)", "relative_intensity": 0, "raman_active": false, "kinetic_energy": "O 82%, S 17%", "motion": "bends HS₂O₇ groups"}, {"frequency_cm-1": 558, "symmetry": "Ag", "relative_intensity": null, "raman_active": true, "kinetic_energy": "O 68%, S 31%", "motion": "bends HS₂O₇ groups"}, {"frequency_cm-1": 564, "symmetry": "Bg", "relative_intensity": null, "raman_active": true, "kinetic_energy": "O 72%, S 27%", "motion": "bends HS₂O₇ groups"}, {"frequency_cm-1": 576, "symmetry": "Ag", "relative_intensity": null, "raman_active": true, "kinetic_energy": "O 80%, S 19%", "motion": "bends HS₂O₇ groups"}, {"frequency_cm-1": 577, "symmetry": "Bg", "relative_intensity": null, "raman_active": true, "kinetic_energy": "O 80%, S 19%", "motion": "bends HS₂O₇ groups"}, {"frequency_cm-1": 577, "symmetry": "Au (∥ b)", "relative_intensity": 2, "raman_active": false, "kinetic_energy": "O 80%, S 20%", "motion": "bends HS₂O₇ groups"}, {"frequency_cm-1": 584, "symmetry": "Bu (⊥ b)", "relative_intensity": 1, "raman_active": false, "kinetic_energy": "O 82%, S 17%", "motion": "bends HS₂O₇ groups"}, {"frequency_cm-1": 631, "symmetry": "Bu (⊥ b)", "relative_intensity": 2, "raman_active": false, "kinetic_energy": "O 67%, S 33%", "motion": "bends HS₂O₇ groups"}, {"frequency_cm-1": 634, "symmetry": "Au (∥ b)", "relative_intensity": 0, "raman_active": false, "kinetic_energy": "O 69%, S 31%", "motion": "bends HS₂O₇ groups"}, {"frequency_cm-1": 640, "symmetry": "Ag", "relative_intensity": null, "raman_active": true, "kinetic_energy": "O 76%, S 24%", "motion": "bends HS₂O₇ groups"}, {"frequency_cm-1": 643, "symmetry": "Bg", "relative_intensity": null, "raman_active": true, "kinetic_energy": "O 77%, S 23%", "motion": "bends HS₂O₇ groups"}, {"frequency_cm-1": 675, "symmetry": "Bu (⊥ b)", "relative_intensity": 6, "raman_active": false, "kinetic_energy": "O 85%", "motion": "stretches S–O"}, {"frequency_cm-1": 678, "symmetry": "Au (∥ b)", "relative_intensity": 1, "raman_active": false, "kinetic_energy": "O 83%, S 16%", "motion": "stretches S–O"}, {"frequency_cm-1": 684, "symmetry": "Bg", "relative_intensity": null, "raman_active": true, "kinetic_energy": "O 74%, S 25%", "motion": "stretches S–O"}, {"frequency_cm-1": 689, "symmetry": "Ag", "relative_intensity": null, "raman_active": true, "kinetic_energy": "O 73%, S 25%", "motion": "stretches S–O"}, {"frequency_cm-1": 781, "symmetry": "Ag", "relative_intensity": null, "raman_active": true, "kinetic_energy": "O 71%, S 25%", "motion": "stretches S–O"}, {"frequency_cm-1": 784, "symmetry": "Bu (⊥ b)", "relative_intensity": 13, "raman_active": false, "kinetic_energy": "O 74%, S 25%", "motion": "stretches S–O"}, {"frequency_cm-1": 785, "symmetry": "Bg", "relative_intensity": null, "raman_active": true, "kinetic_energy": "O 66%, S 23%", "motion": "stretches S–O"}, {"frequency_cm-1": 790, "symmetry": "Au (∥ b)", "relative_intensity": 0, "raman_active": false, "kinetic_energy": "O 71%, S 25%", "motion": "stretches S–O"}, {"frequency_cm-1": 857, "symmetry": "Bu (⊥ b)", "relative_intensity": 4, "raman_active": false, "kinetic_energy": "H 92%", "motion": "bends HS₂O₇ groups"}, {"frequency_cm-1": 858, "symmetry": "Au (∥ b)", "relative_intensity": 0, "raman_active": false, "kinetic_energy": "H 89%", "motion": "bends HS₂O₇ groups"}, {"frequency_cm-1": 862, "symmetry": "Ag", "relative_intensity": null, "raman_active": true, "kinetic_energy": "H 88%", "motion": "bends HS₂O₇ groups"}, {"frequency_cm-1": 871, "symmetry": "Bg", "relative_intensity": null, "raman_active": true, "kinetic_energy": "H 83%", "motion": "bends HS₂O₇ groups"}, {"frequency_cm-1": 925, "symmetry": "Ag", "relative_intensity": null, "raman_active": true, "kinetic_energy": "O 73%, S 26%", "motion": "stretches S–O"}, {"frequency_cm-1": 929, "symmetry": "Bg", "relative_intensity": null, "raman_active": true, "kinetic_energy": "O 74%, S 26%", "motion": "stretches S–O"}, {"frequency_cm-1": 933, "symmetry": "Au (∥ b)", "relative_intensity": 6, "raman_active": false, "kinetic_energy": "O 72%, S 27%", "motion": "stretches S–O"}, {"frequency_cm-1": 948, "symmetry": "Bu (⊥ b)", "relative_intensity": 1, "raman_active": false, "kinetic_energy": "O 71%, S 27%", "motion": "stretches S–O"}, {"frequency_cm-1": 1073, "symmetry": "Au (∥ b)", "relative_intensity": 2, "raman_active": false, "kinetic_energy": "O 92%", "motion": "stretches S–O symmetrically"}, {"frequency_cm-1": 1074, "symmetry": "Bu (⊥ b)", "relative_intensity": 4, "raman_active": false, "kinetic_energy": "O 90%", "motion": "stretches S–O symmetrically"}, {"frequency_cm-1": 1082, "symmetry": "Ag", "relative_intensity": null, "raman_active": true, "kinetic_energy": "O 89%", "motion": "stretches S–O symmetrically"}, {"frequency_cm-1": 1085, "symmetry": "Bg", "relative_intensity": null, "raman_active": true, "kinetic_energy": "O 88%", "motion": "stretches S–O symmetrically"}, {"frequency_cm-1": 1181, "symmetry": "Ag", "relative_intensity": null, "raman_active": true, "kinetic_energy": "O 71%, S 26%", "motion": "stretches S–O symmetrically"}, {"frequency_cm-1": 1191, "symmetry": "Bg", "relative_intensity": null, "raman_active": true, "kinetic_energy": "O 69%, S 29%", "motion": "stretches S–O"}, {"frequency_cm-1": 1197, "symmetry": "Au (∥ b)", "relative_intensity": 5, "raman_active": false, "kinetic_energy": "O 70%, S 27%", "motion": "stretches S–O symmetrically"}, {"frequency_cm-1": 1198, "symmetry": "Bu (⊥ b)", "relative_intensity": 11, "raman_active": false, "kinetic_energy": "O 70%, S 29%", "motion": "stretches S–O symmetrically"}, {"frequency_cm-1": 1260, "symmetry": "Ag", "relative_intensity": null, "raman_active": true, "kinetic_energy": "O 56%, S 42%", "motion": "stretches S–O antisymmetrically"}, {"frequency_cm-1": 1260, "symmetry": "Bg", "relative_intensity": null, "raman_active": true, "kinetic_energy": "O 55%, S 41%", "motion": "stretches S–O antisymmetrically"}, {"frequency_cm-1": 1274, "symmetry": "Bu (⊥ b)", "relative_intensity": 16, "raman_active": false, "kinetic_energy": "O 54%, S 41%", "motion": "stretches S–O antisymmetrically"}, {"frequency_cm-1": 1283, "symmetry": "Au (∥ b)", "relative_intensity": 1, "raman_active": false, "kinetic_energy": "O 53%, S 43%", "motion": "stretches S–O antisymmetrically"}, {"frequency_cm-1": 1313, "symmetry": "Bg", "relative_intensity": null, "raman_active": true, "kinetic_energy": "H 56%, O 27%, S 16%", "motion": "bends HS₂O₇ groups"}, {"frequency_cm-1": 1314, "symmetry": "Ag", "relative_intensity": null, "raman_active": true, "kinetic_energy": "H 41%, O 34%, S 25%", "motion": "stretches S–O antisymmetrically"}, {"frequency_cm-1": 1318, "symmetry": "Bu (⊥ b)", "relative_intensity": 4, "raman_active": false, "kinetic_energy": "H 71%, O 19%", "motion": "bends HS₂O₇ groups"}, {"frequency_cm-1": 1319, "symmetry": "Au (∥ b)", "relative_intensity": 2, "raman_active": false, "kinetic_energy": "H 55%, O 26%, S 19%", "motion": "bends HS₂O₇ groups"}, {"frequency_cm-1": 1323, "symmetry": "Ag", "relative_intensity": null, "raman_active": true, "kinetic_energy": "O 38%, H 33%, S 29%", "motion": "stretches S–O antisymmetrically"}, {"frequency_cm-1": 1324, "symmetry": "Au (∥ b)", "relative_intensity": 11, "raman_active": false, "kinetic_energy": "O 44%, S 35%, H 21%", "motion": "stretches S–O antisymmetrically"}, {"frequency_cm-1": 1331, "symmetry": "Bg", "relative_intensity": null, "raman_active": true, "kinetic_energy": "O 48%, S 39%", "motion": "stretches S–O antisymmetrically"}, {"frequency_cm-1": 1352, "symmetry": "Bu (⊥ b)", "relative_intensity": 7, "raman_active": false, "kinetic_energy": "O 55%, S 45%", "motion": "stretches S–O antisymmetrically"}, {"frequency_cm-1": 1400, "symmetry": "Au (∥ b)", "relative_intensity": 4, "raman_active": false, "kinetic_energy": "O 46%, S 44%", "motion": "stretches S–O antisymmetrically"}, {"frequency_cm-1": 1406, "symmetry": "Ag", "relative_intensity": null, "raman_active": true, "kinetic_energy": "O 44%, S 42%", "motion": "stretches S–O antisymmetrically"}, {"frequency_cm-1": 1413, "symmetry": "Bg", "relative_intensity": null, "raman_active": true, "kinetic_energy": "O 41%, S 41%, H 18%", "motion": "stretches S–O antisymmetrically"}, {"frequency_cm-1": 1415, "symmetry": "Bu (⊥ b)", "relative_intensity": 7, "raman_active": false, "kinetic_energy": "O 43%, S 41%, H 16%", "motion": "stretches S–O antisymmetrically"}, {"frequency_cm-1": 2717, "symmetry": "Ag", "relative_intensity": null, "raman_active": true, "kinetic_energy": "H 92%", "motion": "stretches O–H"}, {"frequency_cm-1": 2720, "symmetry": "Au (∥ b)", "relative_intensity": 10, "raman_active": false, "kinetic_energy": "H 93%", "motion": "stretches O–H"}, {"frequency_cm-1": 2722, "symmetry": "Bg", "relative_intensity": null, "raman_active": true, "kinetic_energy": "H 92%", "motion": "stretches O–H"}, {"frequency_cm-1": 2729, "symmetry": "Bu (⊥ b)", "relative_intensity": 100, "raman_active": false, "kinetic_energy": "H 93%", "motion": "stretches O–H"}]}, "ground_state": {"method": "r²SCAN", "program": "dft", "energy_above_hull_meV_per_atom": 0, "magnetic_order": "none"}, "notes_on_the_results": {"notes": ["The Born charges, as means over directions and each element's atoms, are 1.27 for K, 0.88 for H, 3.22 for S and −1.23 for O. A line's dipole needn't follow from the mean Born charges, since their principal values run from 0.30 to 1.98 for H and from −2.88 to −0.69 for O.", "A proton lies in a short hydrogen bond, which harmonic vibrations describe poorly."]}, "run_times": {"this_property": ["r²SCAN DFPT Γ-point phonons, permittivity and Born charges with their ground state (44 atoms, 20 k-points, further k-points of its own for the field's response): 2.8 min on 16 vCPUs (Intel Xeon)."]}}